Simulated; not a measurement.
{"material": "amorphous Si₀.₇Hf₀.₃O₁.₂₂N₀.₅₂ on Si", "family": "amorphous insulators on silicon, germanium and other cubic channels", "design": {"channel": "Si", "host": "Si", "guest": "Hf", "share": 0.3, "nitrogen": 0.3}, "what": "one periodic stack of amorphous Si₀.₇Hf₀.₃O₁.₂₂N₀.₅₂ and Si(001), with two interfaces", "formula": "Hf14N28O68Si121", "method": "A stack is periodic, with two abrupt interfaces on Si(001), and has no native oxide, interlayer, hydrogen or fixed charge. The insulator has just enough extra anions to take the electrons of the faces' cut bonds. The insulator was melted and quenched between the faces by the learned potential PET-MAD, with every mass set to 25 u, under restraints that keep the channel whole, its back bonds free of anions, the anions apart and the film unpolarised. Then r²SCAN relaxed it for up to about eight steps at one k-point, with the channel's inner planes held, and lined up the two sides by the potentials at their atoms. The insulator's edges are medians over 6 cells of the glass alone, which PET-MAD quenched and r²SCAN relaxed. They are from PBE0 with 1/ε∞ of exact exchange, in one snapshot of PET-MAD's zero-point and 300 K vibrations. The channel's edges are HSE06's at r²SCAN's lattice, with the valence edge raised as spin–orbit coupling raises r²SCAN's. The code is our DFT code, but for the channel's lattice and spin–orbit shift and the glass's ε∞, which are VASP's.", "check_against_measurements": {"summary": "This method failed its check, against internal photoemission from one group on 12 channels and photoemission from seven groups on silicon. Between channels, a change in the insulator's conduction edge over the channel's valence edge was 0.68 eV off (root mean square), where 0.5 was allowed and predicting no change gives 0.70. A change of insulator was 0.69 eV off for electrons, against 0.64, and 0.87 for holes, against 0.92. Without silica, both were about twice as far off as predicting no change. Against internal photoemission, the conduction edges of insulators other than silica lay 0.5 eV too low on silicon, on average, and 0.5 eV too high on germanium. Barriers for holes were 0.7 eV too high on average, and Al₂O₃'s and HfO₂'s on silicon 0.9 to 2.3 eV too high. Nine of the alloy channels weren't compared, SiGe among them. The channel's gap, which the barrier for electrons subtracts, is unchecked, as are the density, the permittivity and the bonds.", "properties": {}}, "caveats": ["The potential feels no long-range field, and it sets where the ions near the interface end up, and so the interface's dipole. Melting eight pairs again in r²SCAN moved their mean barriers by up to 0.7 eV, and the standard errors leave that out.", "A stack has a gap if r²SCAN gives it over 0.3 eV at its one k-point. The others are averaged in, and the mean is unsound if they are the majority.", "By our own rule, a cell is partly crystallised if its cations' strongest Bragg peak is over half a perfect crystal's. Glassy ones have 0.15 to 0.4 of it, and some lie between.", "The hybrid's gaps of these glasses can miss those of real films by about 2 eV either way. Silica's is 9.9 eV against a measured 8.9 (Afanas'ev and Stesmans, 2000)."], "against_photoemission": "This very pair wasn't compared. In the check's Si₀.₅₇Hf₀.₄₃O₁.₂₆N₀.₄₉ on Si, the insulator's conduction edge over the channel's valence edge is 0.38 eV above one group's measured value, and the barrier for holes is 0.60 eV above one group's measured value. Nitrogen moves the valence edge, and this design may miss by another amount.", "this_stack": {"electron_barrier_ev": 1.137, "hole_barrier_ev": 3.97, "r2scan_gap_at_one_k_point_ev": 0.555}, "mean_of_all_stacks": {"electron_barrier_ev": 1.901, "hole_barrier_ev": 3.204, "percent_with_a_gap": 60.0}, "partly_crystallised": false, "strongest_bragg_peak_of_the_cations": 0.213, "mean_atom_of_the_channel_faces": {"bonds_to_insulator_anions": 1.938, "bonds_to_insulator_cations": 0.125, "bonds_along_the_face": 0.0, "share_with_under_four_bonds": 0.125}, "largest_force_left_ev_angstrom": 0.07, "quench_ps": 13.8, "structure_from_learned_potential": {"lattice_angstrom": [[10.88, 0.0, 0.0], [0.0, 10.88, 0.0], [0.0, 0.0, 31.557]], "sites_fractional": [["Si", 0.0045, 0.0343, 0.4298], ["Si", 0.2238, 0.2309, 0.4271], ["Si", 0.961, 0.4376, 0.4371], ["Si", 0.2478, 0.7517, 0.4341], ["Si", 0.5576, 0.0337, 0.4411], ["Si", 0.7528, 0.2515, 0.4245], ["Si", 0.5045, 0.504, 0.4356], ["Si", 0.7051, 0.7075, 0.4375], ["Si", 0.1165, 0.3759, 0.3861], ["Si", 0.3882, 0.1214, 0.3948], ["Si", 0.109, 0.869, 0.3922], ["Si", 0.3819, 0.6328, 0.3897], ["Si", 0.6109, 0.3712, 0.3877], ["Si", 0.875, 0.1289, 0.3806], ["Si", 0.6254, 0.8726, 0.3927], ["Si", 0.8699, 0.6114, 0.3968], ["Si", 0.0026, 0.2517, 0.3411], ["Si", 0.2499, 0.9947, 0.3497], ["Si", 0.9897, 0.7422, 0.3483], ["Si", 0.2531, 0.5035, 0.3466], ["Si", 0.4938, 0.2447, 0.345], ["Si", 0.7485, 0.9924, 0.3449], ["Si", 0.5015, 0.7555, 0.3453], ["Si", 0.7459, 0.4983, 0.3475], ["Si", 0.125, 0.125, 0.3017], ["Si", 0.375, 0.375, 0.3017], ["Si", 0.125, 0.625, 0.3017], ["Si", 0.375, 0.875, 0.3017], ["Si", 0.625, 0.125, 0.3017], ["Si", 0.875, 0.375, 0.3017], ["Si", 0.625, 0.625, 0.3017], ["Si", 0.875, 0.875, 0.3017], ["Si", 0.0, 0.0, 0.2586], ["Si", 0.25, 0.25, 0.2586], ["Si", 0.0, 0.5, 0.2586], ["Si", 0.25, 0.75, 0.2586], ["Si", 0.5, 0.0, 0.2586], ["Si", 0.75, 0.25, 0.2586], ["Si", 0.5, 0.5, 0.2586], ["Si", 0.75, 0.75, 0.2586], ["Si", 0.125, 0.375, 0.2155], ["Si", 0.375, 0.125, 0.2155], ["Si", 0.125, 0.875, 0.2155], ["Si", 0.375, 0.625, 0.2155], ["Si", 0.625, 0.375, 0.2155], ["Si", 0.875, 0.125, 0.2155], ["Si", 0.625, 0.875, 0.2155], ["Si", 0.875, 0.625, 0.2155], ["Si", 0.0, 0.25, 0.1724], ["Si", 0.25, 0.0, 0.1724], ["Si", 0.0, 0.75, 0.1724], ["Si", 0.25, 0.5, 0.1724], ["Si", 0.5, 0.25, 0.1724], ["Si", 0.75, 0.0, 0.1724], ["Si", 0.5, 0.75, 0.1724], ["Si", 0.75, 0.5, 0.1724], ["Si", 0.125, 0.125, 0.1293], ["Si", 0.375, 0.375, 0.1293], ["Si", 0.125, 0.625, 0.1293], ["Si", 0.375, 0.875, 0.1293], ["Si", 0.625, 0.125, 0.1293], ["Si", 0.875, 0.375, 0.1293], ["Si", 0.625, 0.625, 0.1293], ["Si", 0.875, 0.875, 0.1293], ["Si", 0.9979, 0.0051, 0.0871], ["Si", 0.2461, 0.2495, 0.0846], ["Si", 0.9977, 0.5061, 0.0863], ["Si", 0.2458, 0.7561, 0.0897], ["Si", 0.5026, 0.0076, 0.0805], ["Si", 0.7435, 0.2491, 0.0873], ["Si", 0.5056, 0.4972, 0.0876], ["Si", 0.7486, 0.7517, 0.0834], ["Si", 0.1135, 0.3756, 0.0435], ["Si", 0.3615, 0.1309, 0.0342], ["Si", 0.1196, 0.8746, 0.0463], ["Si", 0.3844, 0.6397, 0.0526], ["Si", 0.6155, 0.3627, 0.0419], ["Si", 0.8694, 0.1296, 0.0454], ["Si", 0.6311, 0.8779, 0.0363], ["Si", 0.8806, 0.6308, 0.0394], ["Si", 0.965, 0.2675, 0.9996], ["Si", 0.2646, 0.9649, 0.0027], ["Si", 0.9778, 0.7993, 0.9972], ["Si", 0.2524, 0.5181, 0.0154], ["Si", 0.4647, 0.3428, 0.9826], ["Si", 0.7759, 0.9995, 0.9963], ["Si", 0.4822, 0.7577, 0.9989], ["Si", 0.7788, 0.4612, 0.009], ["Hf", 0.2335, 0.2057, 0.9365], ["O", 0.8232, 0.5688, 0.5261], ["N", 0.7575, 0.7887, 0.7448], ["O", 0.1736, 0.3783, 0.9525], ["O", 0.591, 0.5747, 0.5497], ["Si", 0.8474, 0.08, 0.8285], ["N", 0.6674, 0.8655, 0.6632], ["O", 0.7341, 0.9805, 0.5204], ["N", 0.4533, 0.2873, 0.7777], ["O", 0.252, 0.6813, 0.6058], ["O", 0.1658, 0.9449, 0.683], ["Si", 0.8343, 0.9226, 0.747], ["Si", 0.3713, 0.2395, 0.7358], ["O", 0.9233, 0.1977, 0.6025], ["O", 0.0785, 0.7428, 0.7871], ["N", 0.1244, 0.1214, 0.4496], ["O", 0.6711, 0.2032, 0.6075], ["O", 0.6786, 0.5432, 0.9792], ["Si", 0.6396, 0.1005, 0.7196], ["N", 0.5126, 0.9575, 0.4882], ["Si", 0.1387, 0.135, 0.8293], ["N", 0.504, 0.4115, 0.9326], ["O", 0.9829, 0.9209, 0.7375], ["O", 0.9838, 0.2762, 0.7421], ["O", 0.2774, 0.7662, 0.9193], ["O", 0.4022, 0.465, 0.4706], ["O", 0.2026, 0.475, 0.6409], ["Si", 0.7317, 0.1411, 0.9097], ["O", 0.9148, 0.0222, 0.4718], ["O", 0.2497, 0.2789, 0.4803], ["Hf", 0.2799, 0.4624, 0.6961], ["Si", 0.6858, 0.6092, 0.509], ["O", 0.2269, 0.2873, 0.7242], ["O", 0.5686, 0.0551, 0.7628], ["Si", 0.7932, 0.0877, 0.4927], ["N", 0.8986, 0.9216, 0.9745], ["O", 0.5502, 0.4215, 0.6207], ["N", 0.3782, 0.211, 0.9861], ["O", 0.5446, 0.0655, 0.6788], ["O", 0.3744, 0.4527, 0.9972], ["N", 0.8313, 0.9307, 0.8046], ["Si", 0.7301, 0.7959, 0.7984], ["O", 0.0189, 0.1813, 0.9583], ["N", 0.0485, 0.7497, 0.6673], ["O", 0.1133, 0.3589, 0.879], ["Si", 0.5203, 0.915, 0.6683], ["Hf", 0.5724, 0.27, 0.6529], ["O", 0.1232, 0.4753, 0.7376], ["Hf", 0.239, 0.7872, 0.6592], ["N", 0.3664, 0.7556, 0.7808], ["O", 0.5905, 0.8359, 0.5613], ["O", 0.2005, 0.0083, 0.8068], ["Si", 0.0817, 0.4454, 0.919], ["O", 0.1901, 0.6207, 0.9837], ["Hf", 0.2286, 0.4853, 0.4929], ["O", 0.0626, 0.7907, 0.9516], ["O", 0.703, 0.5275, 0.9012], ["Si", 0.8143, 0.4154, 0.901], ["N", 0.0039, 0.5852, 0.5991], ["O", 0.3038, 0.8743, 0.4573], ["Si", 0.4233, 0.7859, 0.911], ["N", 0.8573, 0.3332, 0.4513], ["Si", 0.0263, 0.895, 0.6864], ["N", 0.6153, 0.1043, 0.878], ["Si", 0.6306, 0.8803, 0.5144], ["O", 0.0304, 0.893, 0.8737], ["N", 0.3501, 0.4165, 0.8506], ["Si", 0.8926, 0.5105, 0.5676], ["O", 0.8446, 0.6052, 0.673], ["O", 0.7742, 0.9991, 0.5979], ["O", 0.8543, 0.0824, 0.8825], ["O", 0.0575, 0.464, 0.4756], ["O", 0.3539, 0.8279, 0.5387], ["Hf", 0.0232, 0.9926, 0.9262], ["O", 0.1445, 0.1199, 0.8814], ["Si", 0.1998, 0.398, 0.8392], ["Hf", 0.8062, 0.2964, 0.7515], ["O", 0.4152, 0.3141, 0.6907], ["O", 0.3461, 0.4906, 0.7642], ["N", 0.1617, 0.2765, 0.8054], ["Si", 0.1138, 0.3285, 0.7557], ["Si", 0.4425, 0.4313, 0.8037], ["O", 0.9082, 0.9543, 0.6628], ["Si", 0.4216, 0.7184, 0.7297], ["O", 0.8501, 0.4158, 0.8526], ["N", 0.3905, 0.2021, 0.8977], ["Si", 0.4584, 0.346, 0.8836], ["N", 0.7671, 0.189, 0.8035], ["Si", 0.9609, 0.2425, 0.5537], ["O", 0.3455, 0.0935, 0.7371], ["Hf", 0.5819, 0.1879, 0.8167], ["Si", 0.1818, 0.15, 0.4989], ["Si", 0.4662, 0.066, 0.8846], ["O", 0.4438, 0.9366, 0.9099], ["O", 0.7603, 0.2859, 0.9188], ["N", 0.8271, 0.1832, 0.5341], ["N", 0.4105, 0.8649, 0.6357], ["Si", 0.591, 0.5485, 0.9378], ["O", 0.1183, 0.5856, 0.9076], ["O", 0.2153, 0.4969, 0.5554], ["Hf", 0.399, 0.9674, 0.7767], ["O", 0.7726, 0.4884, 0.5988], ["Hf", 0.2027, 0.6227, 0.7726], ["O", 0.372, 0.863, 0.9906], ["O", 0.4592, 0.8659, 0.7165], ["O", 0.9949, 0.0947, 0.8167], ["O", 0.5888, 0.6486, 0.6271], ["Hf", 0.4489, 0.7562, 0.5857], ["N", 0.6824, 0.1331, 0.4557], ["O", 0.5823, 0.8226, 0.8065], ["O", 0.9352, 0.4485, 0.9299], ["N", 0.5738, 0.356, 0.846], ["O", 0.1496, 0.5252, 0.8207], ["O", 0.4437, 0.7315, 0.8645], ["Si", 0.4815, 0.7086, 0.816], ["O", 0.8457, 0.7694, 0.6154], ["N", 0.7008, 0.7583, 0.4911], ["N", 0.6713, 0.2491, 0.7077], ["Si", 0.1681, 0.6891, 0.9392], ["N", 0.2928, 0.6614, 0.7053], ["O", 0.2157, 0.6551, 0.4717], ["O", 0.7193, 0.0782, 0.9561], ["N", 0.5106, 0.6945, 0.9463], ["Hf", 0.0413, 0.8963, 0.8121], ["Hf", 0.7064, 0.5084, 0.8255], ["O", 0.2822, 0.0503, 0.5147], ["O", 0.197, 0.0199, 0.9578], ["O", 0.7638, 0.4586, 0.7686], ["Si", 0.3611, 0.9272, 0.5006], ["Si", 0.7954, 0.8997, 0.6334], ["O", 0.4353, 0.044, 0.8328], ["Si", 0.7902, 0.1414, 0.5858], ["O", 0.9671, 0.3897, 0.5543], ["O", 0.0896, 0.186, 0.5369], ["Si", 0.6293, 0.5305, 0.5987], ["O", 0.776, 0.0423, 0.7247], ["O", 0.5405, 0.6372, 0.719], ["N", 0.5302, 0.5663, 0.8087], ["Si", 0.1635, 0.5564, 0.5984], ["Hf", 0.6919, 0.692, 0.6888], ["O", 0.7686, 0.6841, 0.828], ["Si", 0.9399, 0.6722, 0.6394], ["N", 0.6322, 0.5692, 0.4593]]}, "structure_after_r2scan": {"lattice_angstrom": [[10.88, 0.0, 0.0], [0.0, 10.88, 0.0], [0.0, 0.0, 31.557]], "sites_fractional": [["Si", 0.0067, 0.0336, 0.4281], ["Si", 0.2277, 0.2297, 0.4252], ["Si", 0.9655, 0.4383, 0.4347], ["Si", 0.2507, 0.7535, 0.4319], ["Si", 0.5609, 0.0357, 0.4393], ["Si", 0.7568, 0.2529, 0.4221], ["Si", 0.5077, 0.5072, 0.4334], ["Si", 0.7093, 0.7116, 0.4357], ["Si", 0.1211, 0.3757, 0.3852], ["Si", 0.3916, 0.1221, 0.3939], ["Si", 0.1085, 0.8679, 0.3916], ["Si", 0.3846, 0.6357, 0.3886], ["Si", 0.6119, 0.372, 0.3872], ["Si", 0.8782, 0.1301, 0.3793], ["Si", 0.6272, 0.8751, 0.3917], ["Si", 0.8722, 0.6133, 0.3966], ["Si", 0.005, 0.253, 0.3403], ["Si", 0.2502, 0.9951, 0.3493], ["Si", 0.9903, 0.7419, 0.3472], ["Si", 0.2551, 0.5051, 0.346], ["Si", 0.4958, 0.2463, 0.3441], ["Si", 0.7509, 0.9938, 0.344], ["Si", 0.5034, 0.7571, 0.3444], ["Si", 0.7466, 0.4996, 0.3472], ["Si", 0.125, 0.125, 0.3017], ["Si", 0.375, 0.375, 0.3017], ["Si", 0.125, 0.625, 0.3017], ["Si", 0.375, 0.875, 0.3017], ["Si", 0.625, 0.125, 0.3017], ["Si", 0.875, 0.375, 0.3017], ["Si", 0.625, 0.625, 0.3017], ["Si", 0.875, 0.875, 0.3017], ["Si", 0.0, 0.0, 0.2586], ["Si", 0.25, 0.25, 0.2586], ["Si", 0.0, 0.5, 0.2586], ["Si", 0.25, 0.75, 0.2586], ["Si", 0.5, 0.0, 0.2586], ["Si", 0.75, 0.25, 0.2586], ["Si", 0.5, 0.5, 0.2586], ["Si", 0.75, 0.75, 0.2586], ["Si", 0.125, 0.375, 0.2155], ["Si", 0.375, 0.125, 0.2155], ["Si", 0.125, 0.875, 0.2155], ["Si", 0.375, 0.625, 0.2155], ["Si", 0.625, 0.375, 0.2155], ["Si", 0.875, 0.125, 0.2155], ["Si", 0.625, 0.875, 0.2155], ["Si", 0.875, 0.625, 0.2155], ["Si", 0.0, 0.25, 0.1724], ["Si", 0.25, 0.0, 0.1724], ["Si", 0.0, 0.75, 0.1724], ["Si", 0.25, 0.5, 0.1724], ["Si", 0.5, 0.25, 0.1724], ["Si", 0.75, 0.0, 0.1724], ["Si", 0.5, 0.75, 0.1724], ["Si", 0.75, 0.5, 0.1724], ["Si", 0.125, 0.125, 0.1293], ["Si", 0.375, 0.375, 0.1293], ["Si", 0.125, 0.625, 0.1293], ["Si", 0.375, 0.875, 0.1293], ["Si", 0.625, 0.125, 0.1293], ["Si", 0.875, 0.375, 0.1293], ["Si", 0.625, 0.625, 0.1293], ["Si", 0.875, 0.875, 0.1293], ["Si", 0.9981, 0.0043, 0.0868], ["Si", 0.2481, 0.2475, 0.0839], ["Si", 0.0006, 0.5031, 0.0856], ["Si", 0.2469, 0.7549, 0.0895], ["Si", 0.5026, 0.0055, 0.0803], ["Si", 0.7427, 0.2485, 0.0868], ["Si", 0.5051, 0.4974, 0.0876], ["Si", 0.75, 0.7503, 0.0832], ["Si", 0.1147, 0.3705, 0.0418], ["Si", 0.3628, 0.127, 0.0339], ["Si", 0.1186, 0.8717, 0.0458], ["Si", 0.383, 0.6364, 0.0516], ["Si", 0.6142, 0.3642, 0.0417], ["Si", 0.8684, 0.1273, 0.0447], ["Si", 0.63, 0.874, 0.0357], ["Si", 0.8809, 0.6274, 0.0391], ["Si", 0.9635, 0.2633, 0.9985], ["Si", 0.2655, 0.9591, 0.0018], ["Si", 0.9773, 0.7939, 0.9972], ["Si", 0.2535, 0.5141, 0.0144], ["Si", 0.4656, 0.341, 0.9816], ["Si", 0.7746, 0.995, 0.9961], ["Si", 0.4807, 0.7539, 0.9977], ["Si", 0.7776, 0.4604, 0.008], ["Hf", 0.2398, 0.1973, 0.9364], ["O", 0.8292, 0.5721, 0.5252], ["N", 0.7711, 0.7879, 0.7419], ["O", 0.1716, 0.3675, 0.9442], ["O", 0.5972, 0.5758, 0.5486], ["Si", 0.8488, 0.0776, 0.8278], ["N", 0.6727, 0.8704, 0.6615], ["O", 0.7329, 0.9876, 0.5195], ["N", 0.4552, 0.2815, 0.775], ["O", 0.2565, 0.6838, 0.604], ["O", 0.1753, 0.9412, 0.6824], ["Si", 0.8433, 0.9234, 0.7461], ["Si", 0.3735, 0.234, 0.7329], ["O", 0.9299, 0.1994, 0.6011], ["O", 0.1047, 0.7559, 0.7849], ["N", 0.1272, 0.1209, 0.4477], ["O", 0.6781, 0.184, 0.6065], ["O", 0.6839, 0.5393, 0.9752], ["Si", 0.6443, 0.0972, 0.7174], ["N", 0.5161, 0.957, 0.4863], ["Si", 0.1395, 0.1408, 0.8278], ["N", 0.5065, 0.4053, 0.9305], ["O", 0.9923, 0.9242, 0.7374], ["O", 0.9878, 0.2775, 0.7378], ["O", 0.2765, 0.755, 0.9158], ["O", 0.4054, 0.4664, 0.4683], ["O", 0.2129, 0.4744, 0.6384], ["Si", 0.7306, 0.1344, 0.9089], ["O", 0.9156, 0.0204, 0.4698], ["O", 0.2543, 0.2782, 0.4782], ["Hf", 0.29, 0.4583, 0.6936], ["Si", 0.6917, 0.6126, 0.5073], ["O", 0.2307, 0.2835, 0.7208], ["O", 0.5711, 0.051, 0.7598], ["Si", 0.7962, 0.0901, 0.4905], ["N", 0.8979, 0.9164, 0.9745], ["O", 0.5612, 0.4135, 0.6175], ["N", 0.3817, 0.2067, 0.9849], ["O", 0.5466, 0.0659, 0.6766], ["O", 0.3706, 0.451, 0.9915], ["N", 0.8376, 0.9277, 0.8034], ["Si", 0.7408, 0.7899, 0.7955], ["O", 0.0144, 0.1737, 0.9569], ["N", 0.0598, 0.7448, 0.6683], ["O", 0.0912, 0.3716, 0.8709], ["Si", 0.5251, 0.9151, 0.6657], ["Hf", 0.579, 0.2615, 0.6504], ["O", 0.1303, 0.4747, 0.733], ["Hf", 0.2514, 0.7875, 0.6576], ["N", 0.378, 0.7531, 0.7774], ["O", 0.596, 0.8366, 0.5599], ["O", 0.2028, 0.0144, 0.8052], ["Si", 0.0745, 0.442, 0.9149], ["O", 0.1889, 0.6136, 0.9819], ["Hf", 0.2317, 0.4861, 0.4904], ["O", 0.0634, 0.7878, 0.9512], ["O", 0.699, 0.5223, 0.8977], ["Si", 0.8085, 0.4084, 0.8997], ["N", 0.0111, 0.5859, 0.5986], ["O", 0.3057, 0.8761, 0.4556], ["Si", 0.4221, 0.7802, 0.9093], ["N", 0.8604, 0.3358, 0.4487], ["Si", 0.0368, 0.8906, 0.6873], ["N", 0.6175, 0.098, 0.8754], ["Si", 0.635, 0.8825, 0.5128], ["O", 0.0367, 0.8968, 0.8737], ["N", 0.3467, 0.41, 0.849], ["Si", 0.8996, 0.5129, 0.5663], ["O", 0.8589, 0.5893, 0.6757], ["O", 0.8037, 0.988, 0.5946], ["O", 0.8544, 0.0789, 0.8815], ["O", 0.0604, 0.4659, 0.4738], ["O", 0.3597, 0.8271, 0.5366], ["Hf", 0.0219, 0.9894, 0.9285], ["O", 0.1487, 0.1312, 0.8791], ["Si", 0.1963, 0.4014, 0.8365], ["Hf", 0.8113, 0.29, 0.7494], ["O", 0.4206, 0.3071, 0.6877], ["O", 0.3529, 0.4869, 0.7616], ["N", 0.1626, 0.2798, 0.8017], ["Si", 0.1179, 0.3292, 0.7518], ["Si", 0.4452, 0.4243, 0.8028], ["O", 0.9189, 0.9489, 0.6632], ["Si", 0.4356, 0.7155, 0.7271], ["O", 0.8428, 0.4027, 0.851], ["N", 0.3945, 0.1951, 0.8958], ["Si", 0.4566, 0.3404, 0.8822], ["N", 0.7678, 0.1829, 0.801], ["Si", 0.967, 0.2448, 0.5524], ["O", 0.3481, 0.0879, 0.7335], ["Hf", 0.5828, 0.1815, 0.8148], ["Si", 0.1854, 0.1503, 0.4969], ["Si", 0.4685, 0.0599, 0.8827], ["O", 0.4415, 0.9313, 0.9076], ["O", 0.7547, 0.2798, 0.9178], ["N", 0.8357, 0.1818, 0.5326], ["N", 0.4179, 0.8649, 0.6319], ["Si", 0.5898, 0.5444, 0.9358], ["O", 0.1103, 0.5842, 0.9063], ["O", 0.2208, 0.5001, 0.5531], ["Hf", 0.4006, 0.9648, 0.7741], ["O", 0.7808, 0.4887, 0.5976], ["Hf", 0.2118, 0.6232, 0.7678], ["O", 0.3703, 0.857, 0.9867], ["O", 0.4627, 0.8647, 0.713], ["O", 0.9959, 0.0964, 0.8154], ["O", 0.5971, 0.6441, 0.6263], ["Hf", 0.4556, 0.7538, 0.5823], ["N", 0.6856, 0.1348, 0.4536], ["O", 0.5937, 0.8154, 0.8042], ["O", 0.9292, 0.4431, 0.9279], ["N", 0.5679, 0.3517, 0.8425], ["O", 0.1575, 0.5302, 0.8157], ["O", 0.4466, 0.7325, 0.8619], ["Si", 0.4888, 0.7058, 0.8142], ["O", 0.8426, 0.7561, 0.6236], ["N", 0.7084, 0.762, 0.4897], ["N", 0.6775, 0.2455, 0.7047], ["Si", 0.166, 0.6842, 0.9382], ["N", 0.3103, 0.6563, 0.7013], ["O", 0.2195, 0.6555, 0.4693], ["O", 0.7178, 0.0691, 0.9545], ["N", 0.5103, 0.6901, 0.9443], ["Hf", 0.0485, 0.8994, 0.8127], ["Hf", 0.7084, 0.5029, 0.8232], ["O", 0.2861, 0.0505, 0.5129], ["O", 0.1989, 0.0136, 0.956], ["O", 0.762, 0.4493, 0.7663], ["Si", 0.3655, 0.9279, 0.4986], ["Si", 0.8048, 0.8987, 0.634], ["O", 0.4404, 0.0378, 0.8301], ["Si", 0.8015, 0.1334, 0.5837], ["O", 0.9727, 0.3918, 0.5522], ["O", 0.0958, 0.1878, 0.5356], ["Si", 0.6368, 0.5274, 0.5971], ["O", 0.7822, 0.0416, 0.7234], ["O", 0.5592, 0.6418, 0.7166], ["N", 0.5321, 0.5615, 0.8073], ["Si", 0.1712, 0.5573, 0.5966], ["Hf", 0.7081, 0.6918, 0.6844], ["O", 0.7792, 0.6745, 0.8234], ["Si", 0.951, 0.6613, 0.6427], ["N", 0.6347, 0.5748, 0.4576]]}, "definitions": "The barrier for holes is the channel's valence edge less the insulator's, and that for electrons is the insulator's conduction edge less the channel's. By our own rule, the glass's valence edge passes over one filled level for every 20 anions, which in oxides usually puts it 0.2 to 0.7 eV under the highest, and with nitrogen can put it further. Its conduction edge passes over up to as many empty levels that are spread over fewer than ten atoms.", "run_times": ["r²SCAN and HSE06 on the channel's crystal in our DFT code (8 atoms): 26 s on 16 vCPUs (Intel Xeon).", "melt, quench and vibrations of the glass with PET-MAD, 6 runs (118 atoms): 1,035 to 2,835 s each on 4 vCPUs (AMD EPYC, Intel Xeon).", "r²SCAN relaxation of the glass in our DFT code, 6 runs (118 atoms): 209 to 656 s each on 16 vCPUs (AMD EPYC, Intel Xeon).", "levels of the glass in our DFT code, once with HSE06 and twice with dielectric-dependent PBE0, 6 runs (118 atoms): 405 to 1,220 s each on 16 vCPUs (AMD EPYC, Intel Xeon).", "melt and quench of the insulator on the channel with PET-MAD, 10 runs (231 atoms): 681 to 1,693 s each on 16 vCPUs (AMD EPYC, Intel Xeon).", "r²SCAN relaxation of the stack in our DFT code, 10 runs (231 atoms): 125 to 315 s each on 16 vCPUs (AMD EPYC, Intel Xeon)."]}